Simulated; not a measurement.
{"formula": "Cs3Y2ScSe6", "space_group": "C2/m", "property": "refractive index and optical absorption", "method": {"name": "r²SCAN+rVV10 by independent particles, moved to HSE06's gap, without excitons, local fields, phonons or spin–orbit coupling", "program": "dft", "known_error": "In our tests on 54 crystals with direct gaps over 1.2 eV, it missed the refractive index measured below the gap by 3% on average, while Abbe numbers were about a quarter too high, and absorption near the edge was often only half the measured."}, "notes": ["The onsets share the error of HSE06's gap. In our tests on 150 semiconductors to which it gave 1 to 4 eV, HSE06 missed the measured gap by 0.3 eV on average, and was up to about 1 eV too narrow in ionic ones.", "Coordinates of k are in the reciprocal axes of the conventional cell.", "The remaining notes are on the crystal's structure and ground state.", "The gap in r²SCAN+rVV10 is typically 20 to 30% too narrow, by our tests."], "caution": "Some of these results are doubtful; see the notes after them.", "structure": {"cell": {"a": 7.186, "b": 12.448, "c": 8.627, "beta": 106.12}, "sites": [["Cs", "2a", 0, 0, 0], ["Cs", "4g", 0, 0.3302, 0], ["Y", "4h", 0, 0.1664, 0.5], ["Sc", "2d", 0, 0.5, 0.5], ["Se", "4i", 0.2402, 0, 0.6849], ["Se", "8j", 0.2219, 0.3393, 0.6834]], "relaxed_in": "r²SCAN+rVV10", "starting_structure": "a calculated one from the Alexandria database"}, "values": {"refractive_index_at_long_wavelengths": 2.31, "electronic_permittivity": 5.36, "refractive_index_at_589_nm": 2.47, "refractive_index_at_589_nm_by_polarisation": {"perpendicular to the ab plane": 2.4, "along b": 2.51, "along a": 2.51}, "birefringence_at_long_wavelengths": 0.074, "birefringence_at_589_nm": 0.111, "abbe_number": null, "onset_of_direct_absorption_at_1_per_μm_eV": 3.27, "onset_above_band_gap_eV": 0.8, "onset_of_direct_absorption_at_10_per_μm_eV": 3.38, "direct_absorption_at_589_nm_per_μm": 0, "efficiency_of_an_ideal_solar_cell_0.5_μm_thick_by_direct_absorption_percent": 1.9}, "ground_state": {"method": "r²SCAN+rVV10", "program": "dft", "energy_above_hull_meV_per_atom": 7, "magnetic_order": "none"}, "notes_on_the_results": {"notes": ["Every transition is moved up by 0.57 eV, which makes the least direct gap 2.97 eV, as in HSE06. The band gap in HSE06 is 2.47 eV, and without phonons nothing is absorbed between the two.", "The transition across r²SCAN+rVV10's least direct gap, at a point near k = (0.5, 0.29, −0.45), is forbidden or nearly so: its Kane energy 2|p|²/m is under 0.01 eV. The first transition at that point whose mean Kane energy is 1 eV or more lies 0.44 eV higher.", "The polarisations' onsets lie close together: their spread, from where one reaches 1 per μm to where all do, is 0.02 eV.", "Up to 10 eV, the mean ε₂, smoothed by 0.1 eV, has peaks of 6.6 at 3.6 eV and 8.1 at 7.0 eV.", "The mean index rises by 0.1501 from 656 to 486 nm, for an Abbe number of 9.8, which doesn't count, since with phonons the crystal would absorb some of that light across its indirect gap.", "Sunlight (AM1.5G) offers 6.6 mA/cm² above the band gap of 2.47 eV, of which a film 500 nm thick on a mirror, with no reflection at its front, absorbs 1.0 by direct transitions. With only the radiative loss of a perfect absorber with that gap, a film's efficiency would be 1.9%. With so indirect a gap a real film also absorbs with a phonon's help, as silicon does, and could be far more efficient.", "Spin–orbit coupling, which is left out, narrows the band gap by 0.15 eV, but hardly changes the least direct one."]}, "run_times": {"this_property": ["HSE06 single point with band energies (12 atoms, 30 k-points, bands at 5 k-points): 19 s on 16 vCPUs (AMD EPYC).", "r²SCAN+rVV10 single point with independent-particle optics (12 atoms, 48 k-points, 158 bands, k·p interpolation between the k-points): 1.7 min on 4 vCPUs (Intel Xeon).", "r²SCAN+rVV10 single point with independent-particle optics (12 atoms, 48 k-points, 1 k-point for the optics, 39 empty bands): 47 s on 4 vCPUs (Intel Xeon).", "Together these used 15 vCPU-minutes."]}}